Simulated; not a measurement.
{"formula": "CeIr3", "space_group": "R-3m", "property": "electric field gradients and quadrupole couplings", "method": {"name": "r²SCAN", "program": "dft", "known_error": "These runs use the DFT code's usual PAW data, as the ground state did."}, "notes": ["The gradients are for atoms at rest. Vzz is the tensor's principal value of largest size. A coupling is the size of eQVzz/h, for the isotope's tabulated quadrupole moment Q (Stone, IAEA, INDC(NDS)-0833, 2021). A site's number counts its element's sites in the structure's order.", "Spin–orbit coupling is left out, which can move the gradients at and beside Ce and Ir. In our tests it moved some heavy elements' by next to nothing, and Bi's in Bi₂Se₃ by over half.", "The gradients are those of the magnetic state, whose order, uneven filling of the orbitals or slight distortion can give a site a gradient or an asymmetry that the structure's symmetry forbids. Where it makes a site's atoms differ, the largest is given. An NQR line leaves out the hyperfine field of that order, which would split it.", "The remaining notes are on the crystal's structure and ground state.", "r²SCAN leaves the 4f electron of trivalent Ce at the Fermi level, which can make an insulator a metal. A partly filled 4f shell has several states in r²SCAN, and a calculation can end in one that is up to 0.1 eV per atom above the lowest."], "caution": "The crystal's structure or ground state is in some doubt; see the notes after the results.", "values": {"sites": {"Ce1": {"Vzz_1e21_V_per_m2": null}, "Ce2": {"Vzz_1e21_V_per_m2": null}, "Ir1": {"Vzz_1e21_V_per_m2": -23.2, "asymmetry": 0.0, "Vzz_axis": "along c", "isotope": "191Ir", "quadrupole_coupling_size_MHz": 457, "highest_NQR_line_MHz": 229}, "Ir2": {"Vzz_1e21_V_per_m2": -16.6, "asymmetry": 0.0, "Vzz_axis": "along c", "isotope": "191Ir", "quadrupole_coupling_size_MHz": 328, "highest_NQR_line_MHz": 164}, "Ir3": {"Vzz_1e21_V_per_m2": -21.7, "asymmetry": 0.63, "Vzz_axis": "at 33° to its shortest bond (to Ir)", "isotope": "191Ir", "quadrupole_coupling_size_MHz": 429, "highest_NQR_line_MHz": 228}}}, "structure": {"cell": {"a": 5.291, "c": 26.413}, "sites": [["Ce", "3a", 0, 0, 0], ["Ce", "6c", 0, 0, 0.1384], ["Ir", "3b", 0, 0, 0.5], ["Ir", "6c", 0, 0, 0.3333], ["Ir", "18h", 0.1663, 0.8337, 0.2511]], "relaxed_in": "r²SCAN", "starting_structure": "a measured one from the Crystallography Open Database"}, "ground_state": {"method": "r²SCAN", "program": "dft", "energy_above_hull_meV_per_atom": 0, "magnetic_order": "ferromagnetic", "kind_of_order_is_decided_in_this_method": false}, "notes_on_the_results": {"notes": ["In 10²¹ V/m², Vzz comes out as +21.5 (asymmetry 0.00) at Ce1 and +3.56 (asymmetry 0.00) at Ce2. That isn't given as a value, since the f shell may be partly filled, and this calculation can't be relied on for which of its orbitals are filled.", "By Löwdin's projections in the DFT code, Ir1's d orbitals hold 7.91 electrons, and dxy + dx²−y² − (dxz + dyz)/2 − dz² is +0.21, with z along the axis of Vzz; Ir2's d orbitals hold 7.91 electrons, and dxy + dx²−y² − (dxz + dyz)/2 − dz² is +0.30, with z along the axis of Vzz; Ir3's d orbitals hold 7.89 electrons, and dxy + dx²−y² − (dxz + dyz)/2 − dz² is +0.18, with z along the axis of Vzz. These counts move charge from anions to cations, so they compare only between sites with like neighbours, and to about 0.03 electron. A positive imbalance makes Vzz more positive, but uneven p orbitals, which aren't counted, often outweigh it.", "The gradient at Ir1, Ir2 and Ir3 is less sure than the known error says.", "The remaining notes are on the crystal's structure and ground state.", "The magnetic order is undecided, since the lowest states are too close to rank with confidence. DFT often gives a metal weak moments that the real one lacks, so this one's may not be real."]}, "run_times": {"this_property": ["r²SCAN single point with electric field gradients (12 atoms, 864 k-points, spin-polarised): 66 s on 16 vCPUs (Intel Xeon).", "r²SCAN single point with electric field gradients on a coarser k-mesh as a check (12 atoms, 500 k-points, spin-polarised): 2.5 min on 4 vCPUs (Intel Xeon).", "r²SCAN single point (12 atoms, 512 k-points, spin-polarised): 77 s on 16 vCPUs (AMD EPYC).", "Together these used 48 vCPU-minutes."]}}